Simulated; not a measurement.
{"formula": "LiGaO2", "space_group": "R-3m", "property": "phonon spectrum", "method": {"name": "harmonic phonons by finite displacements in r²SCAN", "program": "Our DFT code for the forces and phonopy 4.13 for the interpolation, with our own scripts for the force constants and sums", "known_error": "In our tests of r²SCAN on insulators without moments, the highest optical frequency at Γ, without any longitudinal shift, was typically 1.3% from the measured one (91 crystals) and the entropy at 298 K 1.2% (62), with nine in ten within about 6 and 4%, but one soft polar mode was 30% too low."}, "notes": ["The force constants are from frozen waves at 20 distinct wavevectors, on a superlattice that is at least 16 Å across.", "The LO–TO splitting is from Born charges and ε∞ found by perturbation theory in our DFT code with r²SCAN.", "The optical frequencies at Γ are without the shift of the longitudinal modes.", "The sums over the modes are given whether or not the crystal survives to each temperature, and leave out anharmonicity and thermal expansion.", "An instability between the calculated wavevectors could be missed, as could a weak one to a uniform strain.", "The Debye temperature is that of a Debye spectrum with the same mean frequency, and can lie far from the usual one, which rests on the sound waves.", "The dispersion's lines are in the reciprocal axes of the conventional cell, and run from Γ up to the wave that doubles the primitive cell. A point with * is interpolated, which is least sure for the lowest branches, and can make a real mode imaginary. At ζ = 0 the longitudinal modes have their shift for that direction.", "Wavevectors q are in the reciprocal axes of the conventional cell.", "The remaining notes are on the crystal's structure and ground state.", "The measured crystal that matches it was made under high pressure, and may be only metastable at normal pressure.", "A real form can lie above another if it is made at high pressure or temperature. DFT can also misrank two forms, as r²SCAN puts rutile above anatase, and hcp Co above bcc.", "The gap in r²SCAN is typically 20 to 30% too narrow, by our tests."], "values": {"has_imaginary_modes": false, "highest_frequency_cm-1": 681, "optical_frequencies_at_gamma_cm-1": [213, 213, 337, 337, 346, 352, 352, 552, 593], "highest_longitudinal_frequency_at_gamma_cm-1": 681, "frequencies_at_zone_boundary_cm-1": {"q = (0, 0, 3/2)": [76, 76, 156, 205, 205, 343, 343, 346, 346, 483, 647, 659], "q = (0, 1/2, 1)": [151, 189, 256, 294, 332, 375, 382, 401, 451, 515, 575, 604], "q = (1/2, 0, 1/2)": [184, 195, 248, 330, 342, 351, 374, 443, 480, 497, 558, 595]}, "dispersion_cm-1": {"(ζ, 0, 0)": {"ζ = 0": [0, 0, 0, 213, 228, 337, 347, 352, 352, 552, 593, 681], "ζ = 3/8": [158, 180, 246, 307, 341, 346, 382, 420, 436, 523, 551, 622], "ζ = 3/4": [147, 151, 228, 233, 289, 338, 367, 408, 432, 507, 590, 618], "ζ = 9/8": [89, 125, 151, 218, 241, 326, 356, 375, 379, 497, 617, 658], "ζ = 3/2": [151, 189, 256, 294, 332, 375, 382, 401, 451, 515, 575, 604]}, "(ζ, ζ, 0)": {"ζ = 0": [0, 0, 0, 213, 228, 337, 347, 352, 352, 552, 593, 681], "ζ = 1/6*": [122, 180, 251, 259, 323, 347, 378, 414, 417, 523, 556, 639], "ζ = 1/4": [157, 239, 292, 299, 351, 367, 377, 441, 460, 534, 539, 595], "ζ = 1/3*": [160, 274, 280, 328, 328, 364, 425, 436, 472, 541, 546, 561], "ζ = 1/2": [151, 189, 256, 294, 332, 375, 382, 401, 451, 515, 575, 604]}, "(0, 0, ζ)": {"ζ = 0": [0, 0, 0, 213, 213, 337, 337, 352, 352, 547, 593, 677], "ζ = 3/8*": [29, 29, 59, 212, 212, 332, 332, 356, 356, 535, 603, 676], "ζ = 3/4*": [53, 53, 109, 209, 209, 330, 330, 357, 357, 511, 621, 672], "ζ = 9/8*": [70, 70, 144, 206, 206, 336, 336, 352, 352, 491, 638, 665], "ζ = 3/2": [76, 76, 156, 205, 205, 343, 343, 346, 346, 483, 647, 659]}}, "density_of_states": {"bin_width_cm-1": 40, "percent_of_modes": [0, 1, 2, 7, 5, 6, 8, 8, 13, 10, 9, 6, 6, 5, 8, 5, 2, 0]}, "mean_frequency_cm-1": 371, "mean_frequency_by_element_cm-1": {"Li": 336, "Ga": 243, "O": 452}, "debye_temperature_of_the_mean_frequency_K": 711, "widest_gap_cm-1": 0, "zero_point_energy_meV_per_atom": 68.9, "vibrational_free_energy_meV_per_atom": {"50 K": 69, "100 K": 68, "200 K": 62, "298 K": 49, "600 K": -27, "1000 K": -183}, "vibrational_entropy_J_per_K_mol_atoms": {"50 K": 0.4, "100 K": 2.6, "200 K": 9.4, "298 K": 16.2, "600 K": 31.1, "1000 K": 43.3}, "isochoric_heat_capacity_J_per_K_mol_atoms": {"50 K": 1.3, "100 K": 5.7, "200 K": 14.4, "298 K": 18.9, "600 K": 23.2, "1000 K": 24.3}, "isochoric_specific_heat_at_298_K_J_per_g_K": 0.697, "mean_on_site_force_constant_N_per_m": {"Li": 50, "Ga": 303, "O": 206}, "rms_displacement_along_one_axis_at_298_K_Å": {"Li": 0.119, "Ga": 0.061, "O": 0.068}, "rms_displacement_along_one_axis_at_0_K_Å": {"Li": 0.089, "Ga": 0.035, "O": 0.051}, "rms_displacement_by_axis_at_298_K_Å": {"Li": {"c": 0.104, "perpendicular to c": 0.126}, "Ga": {"c": 0.071, "perpendicular to c": 0.055}, "O": {"c": 0.071, "perpendicular to c": 0.066}}}, "structure": {"cell": {"a": 2.908, "c": 14.408}, "sites": [["Li", "3a", 0, 0, 0], ["Ga", "3b", 0, 0, 0.5], ["O", "6c", 0, 0, 0.2415]], "relaxed_in": "r²SCAN", "starting_structure": "a measured one from the Crystallography Open Database"}, "ground_state": {"method": "r²SCAN", "program": "our DFT code", "energy_above_hull_meV_per_atom": 38, "magnetic_order": "none"}, "repeats": [{"of": "harmonic phonons", "report": ["VASP repeated the harmonic phonons with r²SCAN, on our DFT code's structure, at all its wavevectors. The Born charges and ε∞ are our DFT code's.", "Stability of the harmonic phonons in r²SCAN: no mode is imaginary at the wavevectors that were calculated, and the interpolation finds none between them, though it can miss a weak instability to a uniform strain.", "At Γ the optical modes are at 218 (×2), 344 (×2), 348, 355 (×2), 554 and 594 cm⁻¹. That is without the field of a longitudinal wave, with which the highest is 684 cm⁻¹. No mode elsewhere is higher.", "On the zone's boundary, where a wave doubles the cell, the lowest mode at each point is 76 cm⁻¹ at q = (0, 0, 3/2), 149 cm⁻¹ at q = (0, 1/2, 1) and 184 cm⁻¹ at q = (1/2, 0, 1/2). The softest has 73% of its kinetic energy on Ga and 27% on O, and moves the atoms mostly perpendicular to c. Ga moves furthest. Here q is in the reciprocal axes of the conventional cell.", "The spectrum has no gap wider than 6 cm⁻¹.", "The mean frequency is 374 cm⁻¹. By element it is 340 for Li, 245 for Ga and 455 for O. At 298 K the root-mean-square displacement along one axis, averaged over all directions, is 0.118 Å for Li, 0.061 Å for Ga and 0.068 Å for O.", "The zero-point energy is 69.5 meV per atom, and the vibrational free energy, with it, is 50 meV per atom at 298 K, −26 at 600 K and −181 at 1000 K. At 298 K the entropy is 16.0 and the heat capacity at constant volume 18.9 J/(K·mol of atoms), which is 76% of 3R. These leave out anharmonicity and thermal expansion.", "For this check both codes moved the atoms by about 0.025 Å, and not the first run's 0.003, so our test by energy that the electrons kept their state is looser. VASP's energy at rest isn't tested, since the codes' energies can't be compared.", "VASP repeated the forces on our DFT code's structure."], "run_times": {"this_calculation": ["Our DFT code, r²SCAN single point, 87 runs: from 6 s (4 atoms, 256 k-points) to 25 s (32 atoms, 32 k-points) on 4 vCPUs (AMD EPYC), summing to 24 min.", "phonopy, phonon spectrum and thermal properties from given force constants (4 atoms): 3 s on 4 vCPUs (AMD EPYC)."]}}], "notes_on_the_results": {"notes": ["The zone's boundary is listed only where a wave doubles the cell. The softest mode there has 73% of its kinetic energy on Ga and 27% on O, and moves the atoms mostly perpendicular to c. Ga moves furthest.", "The spectrum has no gap wider than 6 cm⁻¹.", "The remaining notes are on the crystal's structure and ground state.", "The crystal lies 38 meV per atom above another structure of this formula, a measured one (COD 1526802) in space group Pna2_1."]}, "run_times": {"this_property": ["Our DFT code, r²SCAN single point, 88 runs: from 5 s (4 atoms, 256 k-points) to 32 s (32 atoms, 32 k-points) on 4 vCPUs (AMD EPYC), summing to 28 min.", "Our DFT code, r²SCAN DFPT permittivity and Born charges with their ground state (4 atoms, 256 k-points, further k-points of its own for the field's response): 8 s on 4 vCPUs (AMD EPYC).", "phonopy, phonon spectrum and thermal properties from given force constants (4 atoms): 3 s on 4 vCPUs (AMD EPYC).", "phonopy, phonon density of states from given force constants (4 atoms): 3 s on 4 vCPUs (AMD EPYC).", "phonopy, phonon dispersion from given force constants (4 atoms): 2 s on 4 vCPUs (AMD EPYC).", "Together these used 1.9 vCPU-hours."]}}